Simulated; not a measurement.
{"formula": "MnPd4Pt", "space_group": "Cmmm", "property": "optical response and colour of a metal", "method": {"name": "r²SCAN", "program": "dft", "known_error": "In our tests on 21 metals, its reflectance near 633 nm missed the measured one by 4 percentage points in the median, but by 19 to 28 in copper, TiN and AuAl₂, and in an earlier test by 38 in VN."}, "notes": ["The spectrum is that of independent particles, without local fields or spin–orbit coupling. The free electrons' damping isn't calculated, but taken as 0.1 eV. The transitions between bands are smeared by 0.1 eV, and their lifetimes, which would smooth peaks and dips, are left out.", "A reflectance is a flat surface's at normal incidence, and the colour is that of its mirror reflection in daylight. They and ε are means over polarisations. The film is free-standing and has that mean ε, and the sunlight is AM1.5G. The sphere is far smaller than the wavelength, and a value for a range is a mean over photon energy.", "These are the figures of the magnetic order that is given, and can change much with that order. The plasma energy and colour can be far off if the moments are false.", "The lowest plasmon is taken as the first energy at which ε₁ rises through zero with an ε₂ under 2, or under 5 if that zero is sharp. The strongest peak of energy loss can lie far higher. Over 8 eV ε₁ often grazes zero, so the plasmon can be many eV wide, and another zero could have counted. Its energy hasn't been tested against measurement.", "The remaining notes are on the crystal's structure and ground state.", "r²SCAN can give a metal moments that are too large, or that the real one lacks, and can choose the wrong order."], "structure": {"cell": {"a": 3.885, "b": 11.749, "c": 3.919}, "sites": [["Mn", "2a", 0, 0, 0], ["Pd", "4i", 0, 0.3363, 0], ["Pd", "4j", 0, 0.166, 0.5], ["Pt", "2c", 0.5, 0, 0.5]], "relaxed_in": "r²SCAN", "starting_structure": "a guess, made by putting other elements into another crystal's structure, and relaxing or resizing it with learned potentials"}, "values": {"unscreened_plasma_energy_of_free_electrons_eV": 5.35, "least_unscreened_plasma_energy_over_polarisations_eV": 5.14, "polarisation_of_plasmon_and_onset": "none, as they are those of the mean ε", "lowest_plasmon_eV": 23.38, "interband_onset_eV": null, "reflectance_percent": {"450 nm": 62, "550 nm": 60, "633 nm": 66, "650 nm": 66}, "permittivity_at_633_nm": {"ε1": -11, "ε2": 21}, "interband_ε2": {"0.5 eV": 77, "0.75 eV": 57, "1 eV": 47, "1.25 eV": 37, "1.5 eV": 33, "2 eV": 20, "3 eV": 13, "5 eV": 5.1}, "plasmonic_quality_−ε1/ε2_at_633_nm": 0.49, "colour_CIELAB": {"L*": 83, "a*": 4, "b*": 0, "C*": 4}, "sunlight_absorbed_by_an_opaque_piece_percent": 32, "daylight_through_a_10_nm_film_percent": 21, "width_of_hyperbolic_range_eV": 0.0, "absorption_of_a_small_sphere_in_water_um2_per_um3": {"400 to 700 nm": 14, "700 to 1350 nm": 3.6}, "mean_interband_ε2_from_800_to_2500_nm": 48}, "ground_state": {"method": "r²SCAN", "program": "dft", "energy_above_hull_meV_per_atom": 0, "magnetic_order": "ferromagnetic"}, "notes_on_the_results": {"notes": ["The free electrons' plasma energy is 5.35 eV (5.5 along a, 5.1 along b and 5.4 along c). The mean ε₁ first rises through zero at 8.00 eV, but with an ε₂ of 2.0 that is too damped to count as a plasmon. With such a loss a zero counts only if its width is under a fifth of its energy, and this one's width is 3.00 eV. The lowest zero that is sharp, or has little loss, is the plasmon at 23.38 eV.", "The mean ε₂ of the transitions between bands is already over 1 at 0.3 eV, the lowest energy that is looked at, so no onset is given. A clear window, in which it stays under 1 just above the plasmon, is looked for only where the plasmon lies under 5 eV.", "At 633 nm, depending on the polarisation, it reflects 67% along a, 65% along b and 65% along c, a contrast of 2 points.", "The absorption of a small sphere of it in water has no strong, clear peak between 0.5 and 5 eV, but rises to 104 μm² per μm³ by 5 eV. The sphere's plasmon needs ε₁ near −3.5 and a small ε₂.", "From 7.92 eV to 8 eV, the highest that is looked at, ε₁ is negative for one polarisation and positive for another. But to count as hyperbolic it has to be larger in size than ε₂ in both, and no such range is 0.05 eV wide. Within that stretch it comes nearest at 7.99 eV, where ε is −0.07 + 2.0i along a, 0.07 + 2.0i along b and −0.04 + 2.1i along c."]}, "run_times": {"this_property": ["r²SCAN single point with independent-particle optics (6 atoms, 972 k-points, 115 bands, k·p interpolation between the k-points, spin-polarised): 4.3 min on 4 vCPUs (AMD EPYC)."]}}